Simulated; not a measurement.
{"formula": "ZnFeI4", "space_group": "I-4", "property": "band gap", "method": {"name": "HSE06, without phonons or spin–orbit coupling, but for the values that name the coupling", "program": "dft", "known_error": "In our tests on 44 magnetic insulators of 3d metals, HSE06 missed the measured gap, mostly an edge of absorption, by 0.7 eV on average, and was usually too wide."}, "notes": ["Whether the gap is direct is judged in the zone of the magnetic cell, which is twice as large as the crystal's primitive cell and folds its bands.", "Excitations within a partly filled d shell can absorb light far below this gap.", "That is with the moments along c, and is only an estimate, since a magnet's band edges may be other states in the two methods.", "The remaining notes are on the crystal's structure and ground state.", "r²SCAN+U+rVV10 can choose the wrong magnetic order, or give one to a crystal that really has none."], "structure": {"cell": {"a": 6.107, "c": 11.84}, "sites": [["Zn", "2a", 0, 0, 0], ["Fe", "2c", 0, 0.5, 0.25], ["I", "8g", 0.2558, 0.2471, 0.1234]], "relaxed_in": "r²SCAN+U+rVV10 (U = 2.5 eV on Fe)", "starting_structure": "a calculated one from the Alexandria database"}, "values": {"band_gap_eV": 3.19, "gap_type": "direct", "least_direct_gap_eV": 3.19, "band_gap_with_spin_orbit_eV": 2.96, "sizes_of_the_largest_moments_within_atomic_spheres_μB": {"Fe": 3.59}}, "ground_state": {"method": "r²SCAN+U+rVV10", "program": "dft", "energy_above_hull_meV_per_atom": 23, "band_gap_eV": 2.47, "band_gap_with_spin_orbit_eV": 2.24, "magnetic_order": "antiferromagnetic"}, "notes_on_the_results": {"notes": ["The gap with spin–orbit coupling is HSE06's, less the 0.23 eV that the coupling takes from the gap in r²SCAN+U+rVV10 on this structure."]}, "run_times": {"this_property": ["HSE06 single point with band energies (12 atoms, 18 k-points, bands at 7 k-points, spin-polarised): 2.0 min on 16 vCPUs (Intel Xeon)."]}}